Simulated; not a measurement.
{"formula": "LuOsPO", "space_group": "P4/nmm", "property": "band gap", "method": {"name": "HSE06, without phonons or spin–orbit coupling, but for the values that name the coupling", "program": "dft", "known_error": "In our tests HSE06 closed several narrow gaps, of up to 0.3 eV, and an optical one of 0.75 eV. A zero can also be false where the real crystal has a lower symmetry."}, "notes": ["The calculation keeps the crystal's symmetry, so it could miss a gap that needs orbitals or charges to order, or atoms to pair."], "values": {"band_gap_eV": 0.0, "band_gap_with_spin_orbit_eV": 0.0}, "structure": {"origin_choice": 2, "cell": {"a": 3.955, "c": 7.704}, "sites": [["Lu", "2c", 0.25, 0.25, 0.3699], ["Os", "2a", 0.75, 0.25, 0], ["P", "2c", 0.25, 0.25, 0.8404], ["O", "2b", 0.75, 0.25, 0.5]], "relaxed_in": "r²SCAN", "starting_structure": "a calculated one from the Open Quantum Materials Database"}, "ground_state": {"method": "r²SCAN", "program": "dft", "energy_above_hull_meV_per_atom": 64, "band_gap_eV": 0.0, "band_gap_with_spin_orbit_eV": 0.0, "magnetic_order": "none"}, "notes_on_the_results": {"notes": ["When HSE06 is made self-consistent with spin–orbit coupling, there is still no gap."]}, "run_times": {"this_property": ["HSE06 single point with band energies (8 atoms, 128 k-points, bands at 2 k-points): 47 s on 16 vCPUs (Intel Xeon).", "HSE06 single point (8 atoms, 128 k-points): 24 s on 16 vCPUs (Intel Xeon).", "r²SCAN+SOC single point with band energies (8 atoms, 216 k-points, with a search for the band edges over many further k-points): 20 s on 16 vCPUs (Intel Xeon).", "HSE06+SOC single point with band energies (8 atoms, 128 k-points, bands at 2 k-points): 3.8 min on 16 vCPUs (Intel Xeon).", "Together these used 85 vCPU-minutes."]}}